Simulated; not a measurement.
{"formula": "MgVP2O7", "space_group": "C2", "property": "effective masses", "method": {"name": "r²SCAN+U without spin–orbit coupling or phonons, as the bare bands' conductivity masses, averaged over each edge's carriers at 300 K", "program": "The DFT code and BoltzTraP2 26.3.1"}, "notes": ["A carrier's mass is the harmonic mean over directions.", "The distance to the next band is the least at one k-point, among the states within 0.1 eV of the edge.", "The moments are held in their order, which a real crystal may have lost at 300 K. Another order, even of nearly the same energy, can halve or double a heavy mass.", "Values are capped at 50 mₑ. A heavier mass is only rough, and the interpolation's noise can make it far too light.", "These masses can depend strongly on the U, and with the same U two codes differed by a quarter in one of our tests. Real carriers in such a crystal may hop as small polarons, which are left out.", "The remaining notes are on the crystal's structure and ground state.", "In our tests on oxides, the gap in r²SCAN with a U missed measured ones by 0.5 eV on average, and was about as often too wide as too narrow.", "r²SCAN+U can choose the wrong magnetic order, or give one to a crystal that really has none."], "caution": "Some of these results are doubtful; see the notes after them.", "structure": {"cell": {"a": 6.501, "b": 8.413, "c": 4.5, "beta": 102.06}, "sites": [["Mg", "2a", 0, 0, 0], ["V", "2a", 0, 0.3747, 0], ["P", "4c", 0.2202, 0.6866, 0.4085], ["O", "2b", 0, 0.6782, 0.5], ["O", "4c", 0.1249, 0.1854, 0.2869], ["O", "4c", 0.223, 0.8391, 0.2255], ["O", "4c", 0.2371, 0.5378, 0.2231]], "relaxed_in": "r²SCAN+U (U = 1 eV on V)", "starting_structure": "a calculated one from the Open Quantum Materials Database"}, "values": {"electron_mass_mₑ": 0.59, "electron_masses_by_direction_mₑ": {"at 5° from [10−1]": 0.47, "along b": 0.64, "at 25° from the normal to the ab plane": 0.73}, "electron_density_of_states_mass_mₑ": 0.57, "effective_density_of_conduction_states_at_300_K_per_cm3": 1.1e+19, "distance_to_the_next_conduction_band_of_its_spin_eV": 0.33, "hole_mass_mₑ": "over 50", "hole_masses_by_direction_mₑ": {"at 24° from the normal to the ab plane": "over 50", "along b": "over 50", "at 6° from [10−1]": "over 50"}, "hole_density_of_states_mass_mₑ": 29, "effective_density_of_valence_states_at_300_K_per_cm3": 4e+21, "distance_to_the_next_valence_band_of_its_spin_eV": 0.01}, "ground_state": {"method": "r²SCAN+U", "program": "dft", "energy_above_hull_meV_per_atom": 19, "magnetic_order": "antiferromagnetic"}, "notes_on_the_results": {"notes": ["Holes: 62 mₑ at 24° from the normal to the ab plane, 64 along b and 280 at 6° from [10−1], with a harmonic mean of 85. Their density-of-states mass, with all bands and valleys, is 29.5 mₑ. At the edge's own wavevector, the next band of its spin lies 0.09 eV lower. Among the states within 0.1 eV of the edge, that vertical distance falls to about 0.01 eV.", "The magnetic cell is twice as large as the crystal's primitive cell. That folds the bands, so the next band can be the same one, brought from another wavevector.", "The remaining notes are on the crystal's structure and ground state.", "Another structure of this formula, one from the Materials Project in space group P2_1/c, lies 10 meV per atom below the crystal."], "on_the_method": {"known_error": "We have no test on magnets or on bands as narrow as its holes', whose masses depend strongly on the functional and the U, and whose real carriers often hop as small polarons."}}, "run_times": {"this_property": ["r²SCAN+U single point with band energies, 6 runs (22 atoms, 180 k-points, spin-polarised): from 19 s (bands at 1 k-point) to 91 s (bands at 320 k-points) on 16 vCPUs (AMD EPYC), summing to 5.5 min.", "BoltzTraP2, band interpolation and Boltzmann transport (22 atoms, 10 bands, 262 irreducible k-points): 8 s on 4 vCPUs (AMD EPYC).", "Together these used 88 vCPU-minutes."]}}